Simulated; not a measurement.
{"material": "amorphous SiO₂/largely crystalline HfO₂ with an oxide layer of 75% Mg and 25% La", "family": "dipole layers between amorphous silica and largely crystalline hafnia", "design": {"dopant": "La", "codopant": "Mg", "share": 75}, "added_cations_1e14_per_cm2": {"La": 1.81, "Mg": 5.44}, "method": "Learned potentials made this structure. NEP89 quenched the two films, and PET-MAD relaxed them, and then, with every mass set to 25 u, melted the middle of the stack at 5000 K, held it at 3200 K for 4.5 ps, cooled it to 1400 K in 9 ps and then to 100 K, and relaxed it. r²SCAN at 500 eV (PAW, Γ point, dipole correction) then relaxed it for up to 12 steps, towards 0.12 eV/Å. Atoms tagged 0 stayed where the potentials put them, and those tagged 2 moved as one body. The undoped stacks' and crystalline oxides' values were calculated beforehand in the DFT code, with the same PAW files. A threshold shift is the vacuum step of a blank, which is the same stack with a layer of HfO₂, less this stack's.", "check_against_measurements": "This method missed its check: for six elements, differences between mean shifts were 0.32 V off, where 0.25 was allowed and predicting no change gives 0.44. That supports a large change's direction, and not its size. The other quantities are unchecked.", "limits": "There is no silicon channel, gate metal or fixed charge, and the layer was put at the interface by hand. The potentials have no explicit long-range electrostatics. PET-MAD's energies favour large dipoles more than r²SCAN's do, so it probably exaggerates differences between layers. The slab's free faces can set its gap. The melt's height is fixed by an assumed volume for each oxide, which the added thickness mostly repeats.", "note": "This is one small glass. Its step scatters from glass to glass by 0.6 to 1.2 V, depending on the layer, so only the mean of many is a prediction. A state's shares are as the DFT code divides it among the atoms, and another division would give other shares.", "zero_of_the_shifts": "The blank only adds HfO₂ to HfO₂, which should shift nothing, yet its vacuum step lies 0.26 ± 0.05 V from that of the stack with no layer, for an unknown cause. So the zero of these shifts is unsure by about that much, and those from the blank were mostly more negative than the measured ones.", "threshold_shift_of_all_cells_V": {"mean": -0.414, "standard_error": 0.083, "cells": 127, "mean_from_the_stack_with_no_layer": -0.152}, "r2SCAN": {"vacuum_step_hafnia_less_silica_eV": -0.991, "slab_gap_eV": 4.09, "highest_filled_state_shares": {"O": 0.88, "Si": 0.01, "Hf": 0.02, "Mg": 0.02, "La": 0.07}, "lowest_empty_state_shares": {"O": 0.4, "Si": 0.0, "Hf": 0.54, "Mg": 0.0, "La": 0.05}, "threshold_shift_V": -0.111, "largest_force_left_eV_per_angstrom": 0.112, "dopants": {"La": {"effective_coordination_number": 4.48, "oxygen_bond_angstrom": 2.37, "share_of_its_oxygens_on_Si": 0.67, "share_of_its_oxygens_on_Hf": 0.22}, "Mg": {"effective_coordination_number": 3.83, "oxygen_bond_angstrom": 2.005, "share_of_its_oxygens_on_Si": 0.63, "share_of_its_oxygens_on_Hf": 0.53}}, "Si_O_Si_bridges": 40, "oxygens_on_one_Si": 16, "O_O_bonds": 0}, "structure_from_the_learned_potentials": {"cell_angstrom": [10.5, 10.5, 28.0], "elements": "O Si O Si O O Si Si O Si O Si O O O O Si O O O O Si Si O O O Si O O O O O Si O O O O Si O O O O Si O O Si Si Si O O O Si O O Si O O O O O O Si Si O O O O O Si Si Si Si O O O O O Hf O Hf O Hf O O O O Hf O O O Hf O O O Hf Hf O O O O O Hf O O O Hf O O O O O Hf Hf Hf Hf Hf Hf O O Hf O O O O Hf Hf O Hf O O Hf O Hf O O O O Hf Hf Hf O O O O O O Mg Mg O Mg O Mg O O Mg O La La O Mg O", "tags": "11000111100000111010100001100110101010001001010000001100100111111111110012121112111122121221121111122122122212211212212221221212222211112212121111111111111111111", "positions_angstrom": [[9.261, 9.741, 11.209], [3.723, 8.483, 15.487], [5.775, 4.204, 5.34], [0.482, 7.724, 5.984], [7.397, 4.171, 7.35], [3.093, 4.162, 9.87], [7.679, 10.202, 11.281], [10.466, 0.255, 10.705], [6.261, 3.34, 11.707], [7.151, 4.893, 5.904], [1.87, 5.605, 8.219], [2.647, 4.184, 8.23], [4.549, 8.046, 6.242], [10.038, 4.964, 7.215], [6.93, 2.494, 9.407], [5.06, 6.028, 10.595], [6.335, 6.368, 9.604], [0.224, 9.252, 5.439], [7.254, 7.746, 9.673], [6.677, 8.81, 7.355], [4.906, 9.268, 14.706], [1.114, 0.074, 5.892], [10.056, 5.0, 5.584], [2.691, 8.866, 8.145], [0.391, 0.531, 7.26], [9.417, 5.685, 12.069], [3.702, 5.102, 11.103], [0.072, 7.45, 7.559], [1.223, 1.496, 5.111], [10.082, 5.577, 9.637], [1.056, 1.45, 14.833], [8.544, 4.627, 5.08], [2.146, 8.813, 9.693], [0.797, 4.043, 5.104], [4.264, 8.149, 16.978], [3.434, 2.932, 5.395], [7.033, 10.186, 9.78], [5.918, 7.465, 6.873], [4.088, 4.281, 7.494], [10.306, 6.548, 5.102], [10.446, 3.613, 13.639], [8.363, 1.619, 7.445], [0.286, 5.98, 8.24], [8.864, 3.457, 10.933], [2.669, 10.062, 5.945], [4.948, 2.674, 12.457], [9.507, 0.617, 8.068], [7.537, 9.067, 8.7], [5.611, 6.534, 8.165], [2.092, 7.518, 5.932], [8.942, 9.605, 8.172], [4.738, 3.371, 6.298], [7.736, 1.266, 11.752], [9.758, 1.196, 9.573], [7.131, 2.637, 7.835], [1.788, 3.089, 7.357], [7.48, 5.323, 10.024], [5.706, 2.26, 7.068], [6.842, 6.506, 5.936], [4.133, 1.546, 11.697], [1.255, 10.219, 9.849], [7.46, 2.647, 10.916], [9.832, 5.127, 13.6], [0.699, 0.846, 12.002], [2.857, 6.231, 11.864], [1.198, 7.615, 10.088], [3.297, 9.174, 10.804], [4.037, 4.11, 12.428], [0.6, 2.996, 15.024], [8.956, 5.041, 10.641], [1.808, 2.898, 5.72], [3.081, 8.616, 6.58], [0.175, 0.097, 17.224], [2.016, 9.087, 22.916], [8.917, 5.514, 19.205], [5.516, 9.085, 22.912], [7.167, 8.399, 17.113], [0.263, 6.891, 18.728], [7.327, 5.7, 17.099], [3.767, 2.688, 22.478], [3.639, 5.66, 17.26], [3.596, 1.451, 18.768], [8.931, 10.094, 14.994], [9.916, 3.115, 16.147], [3.769, 4.157, 21.088], [7.268, 4.156, 21.097], [5.495, 4.521, 17.377], [2.025, 6.644, 22.861], [2.302, 9.276, 15.554], [0.266, 4.16, 21.1], [7.266, 2.683, 22.483], [6.827, 9.469, 12.42], [4.079, 3.261, 18.111], [9.016, 6.643, 22.868], [3.701, 7.003, 18.781], [0.23, 1.282, 18.792], [7.028, 3.191, 17.667], [3.138, 7.142, 14.713], [2.065, 5.407, 19.299], [2.02, 3.836, 22.908], [7.27, 1.431, 20.897], [5.588, 9.586, 17.669], [3.775, 6.686, 20.902], [0.259, 1.434, 20.902], [1.898, 3.902, 15.513], [5.519, 5.275, 21.385], [0.264, 9.406, 21.103], [7.269, 6.684, 20.906], [8.675, 5.342, 14.663], [3.765, 9.406, 21.096], [9.014, 3.835, 22.916], [8.936, 4.302, 17.429], [2.159, 4.314, 17.487], [3.768, 7.937, 22.489], [1.054, 7.699, 14.91], [0.266, 7.939, 22.496], [9.016, 5.276, 21.392], [1.952, 7.911, 18.648], [5.518, 1.392, 22.848], [7.266, 7.936, 22.492], [3.765, 1.431, 20.897], [8.943, 0.217, 19.209], [7.268, 9.403, 21.098], [5.518, 6.642, 22.862], [9.052, 9.413, 16.908], [0.265, 2.688, 22.486], [5.567, 5.635, 19.167], [5.517, 0.019, 21.379], [0.268, 6.686, 20.911], [9.014, 9.087, 22.92], [2.015, 0.023, 21.385], [5.514, 3.834, 22.909], [7.32, 7.007, 18.73], [5.556, 0.561, 19.208], [5.643, 6.499, 13.554], [9.109, 8.057, 18.749], [2.015, 1.396, 22.853], [9.015, 0.023, 21.386], [7.468, 1.569, 18.762], [2.019, 5.276, 21.386], [2.003, 0.314, 19.348], [9.012, 1.393, 22.859], [9.259, 2.739, 18.747], [5.519, 8.224, 19.135], [0.308, 5.31, 17.411], [1.761, 2.336, 17.902], [1.004, 7.048, 11.926], [4.066, 5.367, 14.15], [5.342, 4.634, 15.46], [1.95, 0.506, 16.333], [0.689, 8.698, 13.315], [6.845, 5.768, 14.885], [0.636, 6.089, 13.794], [5.491, 2.133, 13.877], [0.058, 0.065, 13.756], [10.304, 7.882, 16.451], [4.838, 8.081, 12.403], [6.717, 0.384, 14.467], [7.164, 0.42, 17.097], [2.628, 0.508, 11.362], [3.931, 0.366, 17.157]]}, "structure_after_r2SCAN": {"cell_angstrom": [10.5, 10.5, 28.0], "elements": "O Si O Si O O Si Si O Si O Si O O O O Si O O O O Si Si O O O Si O O O O O Si O O O O Si O O O O Si O O Si Si Si O O O Si O O Si O O O O O O Si Si O O O O O Si Si Si Si O O O O O Hf O Hf O Hf O O O O Hf O O O Hf O O O Hf Hf O O O O O Hf O O O Hf O O O O O Hf Hf Hf Hf Hf Hf O O Hf O O O O Hf Hf O Hf O O Hf O Hf O O O O Hf Hf Hf O O O O O O Mg Mg O Mg O Mg O O Mg O La La O Mg O", "tags": "11000111100000111010100001100110101010001001010000001100100111111111110012121112111122121221121111122122122212211212212221221212222211112212121111111111111111111", "positions_angstrom": [[9.357, 9.803, 11.136], [3.805, 8.728, 15.223], [5.775, 4.204, 5.34], [0.482, 7.724, 5.984], [7.397, 4.171, 7.35], [3.077, 4.159, 9.856], [7.784, 10.247, 11.231], [10.535, 0.347, 10.653], [6.342, 3.419, 11.722], [7.151, 4.893, 5.904], [1.87, 5.605, 8.219], [2.647, 4.184, 8.23], [4.549, 8.046, 6.242], [10.038, 4.964, 7.215], [6.917, 2.504, 9.406], [5.062, 6.003, 10.537], [6.339, 6.359, 9.586], [0.224, 9.252, 5.439], [7.214, 7.766, 9.689], [6.677, 8.81, 7.355], [4.93, 9.496, 14.365], [1.114, 0.074, 5.892], [10.056, 5.0, 5.584], [2.691, 8.866, 8.145], [0.391, 0.531, 7.26], [9.198, 5.709, 12.101], [3.699, 5.132, 11.055], [0.072, 7.45, 7.559], [1.223, 1.496, 5.111], [10.106, 5.618, 9.664], [1.324, 1.702, 14.626], [8.544, 4.627, 5.08], [2.146, 8.883, 9.671], [0.797, 4.043, 5.104], [4.416, 8.493, 16.704], [3.434, 2.932, 5.395], [7.066, 10.214, 9.763], [5.918, 7.465, 6.873], [4.088, 4.281, 7.494], [10.306, 6.548, 5.102], [10.583, 3.783, 13.483], [8.363, 1.619, 7.445], [0.286, 5.98, 8.24], [8.91, 3.476, 10.863], [2.669, 10.062, 5.945], [4.982, 2.756, 12.403], [9.507, 0.617, 8.068], [7.537, 9.067, 8.7], [5.611, 6.534, 8.165], [2.092, 7.518, 5.932], [8.942, 9.605, 8.172], [4.738, 3.371, 6.298], [7.783, 1.31, 11.723], [9.779, 1.258, 9.535], [7.131, 2.637, 7.835], [1.788, 3.089, 7.357], [7.5, 5.326, 9.948], [5.706, 2.26, 7.068], [6.842, 6.506, 5.936], [4.241, 1.636, 11.556], [1.3, 10.309, 9.776], [7.493, 2.695, 10.893], [9.862, 5.237, 13.544], [0.778, 0.996, 11.907], [2.878, 6.277, 11.81], [1.182, 7.706, 10.072], [3.303, 9.256, 10.765], [4.061, 4.164, 12.362], [0.861, 3.234, 14.836], [8.949, 5.069, 10.628], [1.808, 2.898, 5.72], [3.081, 8.616, 6.58], [0.33, 0.492, 16.971], [2.119, 9.545, 22.6], [9.042, 5.94, 18.826], [5.62, 9.543, 22.596], [7.269, 8.807, 16.848], [0.358, 7.324, 18.384], [7.381, 6.122, 16.786], [3.87, 3.146, 22.163], [3.766, 6.043, 16.96], [3.709, 1.856, 18.483], [9.082, 10.414, 14.832], [10.258, 3.361, 16.04], [3.872, 4.615, 20.772], [7.372, 4.614, 20.781], [5.612, 4.89, 17.126], [2.128, 7.102, 22.545], [2.381, 9.502, 15.352], [0.369, 4.618, 20.784], [7.369, 3.141, 22.167], [6.987, 9.488, 12.373], [4.218, 3.665, 17.89], [9.119, 7.101, 22.552], [3.807, 7.404, 18.477], [0.342, 1.77, 18.457], [7.177, 3.598, 17.326], [3.204, 7.362, 14.512], [2.149, 5.836, 18.98], [2.123, 4.294, 22.592], [7.374, 1.889, 20.581], [5.685, 9.978, 17.431], [3.878, 7.143, 20.586], [0.362, 1.892, 20.586], [2.139, 4.223, 15.21], [5.622, 5.732, 21.069], [0.367, 9.864, 20.787], [7.373, 7.142, 20.59], [8.787, 5.32, 14.748], [3.868, 9.863, 20.78], [9.118, 4.292, 22.6], [9.07, 4.714, 17.037], [2.284, 4.726, 17.202], [3.871, 8.394, 22.173], [1.122, 7.906, 14.817], [0.369, 8.397, 22.18], [9.12, 5.733, 21.076], [2.07, 8.324, 18.327], [5.621, 1.849, 22.532], [7.37, 8.394, 22.177], [3.869, 1.888, 20.581], [9.054, 0.649, 18.866], [7.372, 9.861, 20.782], [5.621, 7.099, 22.546], [9.15, 9.865, 16.802], [0.368, 3.145, 22.17], [5.673, 6.06, 18.888], [5.621, 0.477, 21.063], [0.372, 7.144, 20.595], [9.118, 9.545, 22.604], [2.118, 0.481, 21.069], [5.617, 4.291, 22.593], [7.419, 7.409, 18.423], [5.67, 0.99, 18.917], [5.714, 6.612, 13.341], [9.187, 8.496, 18.54], [2.118, 1.853, 22.537], [9.118, 0.481, 21.07], [7.579, 2.014, 18.458], [2.123, 5.734, 21.07], [2.098, 0.744, 19.04], [9.116, 1.85, 22.544], [9.342, 3.184, 18.459], [5.613, 8.647, 18.885], [0.461, 5.753, 17.016], [1.926, 2.787, 17.684], [1.137, 7.243, 11.92], [4.071, 5.52, 14.005], [5.431, 4.827, 15.226], [2.136, 0.731, 16.13], [0.794, 8.891, 13.217], [6.932, 5.948, 14.664], [0.563, 6.32, 13.688], [5.447, 2.23, 13.839], [0.219, 0.288, 13.692], [10.394, 8.27, 16.333], [4.964, 8.207, 12.21], [6.848, 0.556, 14.278], [7.29, 0.804, 16.835], [2.703, 0.626, 11.271], [4.038, 0.712, 16.896]]}, "run_times": ["melt and quench of 2 cells with the learned potential PET-MAD, 64 runs (161 atoms): 1,964 to 5,217 s each on 4 vCPUs (AMD EPYC, Intel Xeon).", "r²SCAN relaxation, 127 runs (161 atoms): 102 to 968 s each on 16 vCPUs (AMD EPYC, Intel Xeon).", "HSE06 single point, 4 runs (161 atoms): 380 to 702 s each on 16 vCPUs (AMD EPYC, Intel Xeon)."]}